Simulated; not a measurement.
{"formula": "AgAlTeSe", "space_group": "I2_12_12_1", "property": "point defect", "of": {"defect": "F on Se's site"}, "method": {"name": "r²SCAN+rVV10 supercell at one k-point, searched from several starting structures in PBEsol, corrected for its size, and set against HSE06's band edges", "program": "VASP 6.6.1, with our DFT code for the band edges and the permittivity, and pydefect 0.10.1 for the correction"}, "notes": ["Charges from +1 to −1 were calculated, in a supercell of 48 atoms whose images lie 11.4 Å apart. There, at one mean-value k-point, away from Γ, VASP relaxed nine defect structures with PBEsol, and then, with r²SCAN+rVV10, the best at each charge that the defect held. A relaxation stops, often at its first step in the second functional, once it is predicted to gain under 4 meV more in the first or 8 meV in the second, and that gain is counted. One that runs out of steps may have up to 50 meV left. The size correction (after Kumagai and Oba) uses a static permittivity of 8.8 to 9.2 by axis.", "F₂ is taken as no richer than at 1000 K and 1 bar, and all else is at 0 K.", "Only the nearest neighbours are listed, so longer bonds may be left out.", "The remaining notes are on the crystal's structure and ground state.", "r²SCAN+rVV10 puts Cu's and Ag's filled d levels too high, so such a compound's gap is typically 0.6 to 1.1 eV too narrow, and can close.", "With spin–orbit coupling a gap in r²SCAN+rVV10 is usually too narrow, so it needn't be nearer the real one than the gap without."], "values": {"host_band_gap_eV": 2.07, "stable_charges": [1, -1], "transition_levels": [{"charges": "+1/-1", "above_valence_band_eV": 1.3, "below_conduction_band_eV": 0.77}], "formation_energy_with_fermi_level_at_valence_band_top_eV": {"+1": 0.77, "0": 2.51, "-1": 3.37}, "formation_energy_with_fermi_level_in_mid_gap_eV": 1.81, "growth_for_these_energies": {"favours_the_defect": "most", "chemical_potentials_from_elements_at_0_K_eV": {"F": -4.84, "Se": -0.93}, "in_equilibrium_with": ["the phases into which the crystal would decompose, in its place", "elemental Ag", "solid AgAlTe₂ from the Materials Project", "solid Ag₂Te from our own calculations", "solid Al₂Se₃ (structure by analogy)", "solid AlF₃ from the Materials Project"]}, "capture_of_a_carrier": {"charge_before": 0, "captures": "electron", "zero_phonon_line_eV": 1.21, "relaxation_energy_eV": 0.34, "mean_phonon_energy_meV": 27, "huang_rhys_factor": 12.6, "classical_barrier_to_nonradiative_capture_eV": 0.55, "emission_peak_if_radiative_eV": 0.87, "emission_width_at_300_K_eV": 0.33}}, "structure": {"cell": {"a": 6.078, "b": 6.281, "c": 11.382}, "sites": [["Ag", "4c", 0, 0.25, 0.1107], ["Al", "4c", 0, 0.25, 0.6164], ["Te", "4a", 0.7328, 0, 0.25], ["Se", "4b", 0.25, 0.9593, 0]], "relaxed_in": "r²SCAN+rVV10", "starting_structure": "a calculated one, made by putting other elements into a structure from the Materials Project or the Crystallography Open Database and relaxing it with the learned potential PET-OMat"}, "ground_state": {"method": "r²SCAN+rVV10", "program": "our DFT code", "energy_above_hull_meV_per_atom": 27, "magnetic_order": "none"}, "notes_on_the_results": {"notes": ["Aligned by the mean electrostatic potential, HSE06's valence-band top lies 0.36 eV below r²SCAN+rVV10's, and its conduction-band bottom 0.14 eV above r²SCAN+rVV10's, whose gap is 1.57 eV with the supercell's settings. These values leave out spin–orbit coupling, which narrows the ground state's gap by 0.14 eV. Unless it is said below, a deep level stays put while those edges move, so its depth changes by that edge's shift.", "The level (+1/−1) takes more than one electron at once (negative U), and there the charge 0 lies 0.44 eV higher.", "At a charge of +1, it has 2 Al at 1.86 Å, where Se had 2 Al at 2.41 Å and 2 Ag at 2.69 Å (of which 2 Ag are now 4.18 to 4.23 Å away), and lies 1.0 Å off the site, and 2 Ag atoms have moved 0.8 Å away from the defect's site. At a charge of −1, it has 2 Al at 1.76 to 1.95 Å, where Se had 2 Al at 2.41 Å and 2 Ag at 2.69 Å (of which 2 Ag are now 3.10 to 3.25 Å away), and lies 1.5 Å off the site, and one Ag atom has moved 1.1 Å towards the defect's site.", "These energies put the crystal 27 meV per atom above its competing phases of other formulas, which is within the functional's error, so it is taken as level with them, which narrows the chemical potentials' range or fixes them.", "At a charge of 0 the defect can capture an electron from the conduction-band bottom, which frees 1.21 eV. The atoms then move, by 4.7 amu^½ Å in mass-weighted distance, and give 0.34 eV to phonons, so the emission peaks at 0.87 eV. Of that relaxation, 0.06 eV is the correction for the cell's size, mostly for the ions' polarisation beyond it. The motion and its forces are only those within the cell. By the forces that set off that motion, the phonons' mean energy is 27 meV, and so the Huang–Rhys factor is 13. That makes the band 0.23 eV wide at half its height in the cold, and 0.33 eV at 300 K. The two states' parabolas cross 0.55 eV up, which is the classical barrier to capture without light. Any error in HSE06's gap passes into these energies. This capture is at the level (0/−1), 0.86 eV above the valence-band top and 1.21 eV below the conduction-band bottom. That isn't among the levels above, since the state at a charge of 0 misses being stable by 0.44 eV where it comes nearest. In that state, with one unpaired electron and 63% of the atoms' spin on two Te, two Ag and one Al, it has 2 Al at 1.78 to 1.95 Å, where Se had 2 Al at 2.41 Å and 2 Ag at 2.69 Å (of which 2 Ag are now 2.96 to 3.21 Å away), and lies 1.4 Å off the site, and 2 Ag atoms have moved 0.8 to 1.0 Å towards the defect's site. Stiff modes rule the phonons' mean energy, so the Huang–Rhys factor is a lower bound. In our tests in GaN, this method's emission peaks were 0.15 to 0.9 eV too low."], "on_the_method": {"known_error": "Twenty donors' levels were 0.15 eV from measured ones on average, but the seven deeper than 0.1 eV were 0.4 off and the worst 1.4; formation energies were 0.5 eV off for Schottky and Frenkel pairs, nearly all in halides, and a like calculation of neutral oxygen vacancies was 0.8 eV off."}}, "run_times": {"this_property": ["Our DFT code, r²SCAN single point, 2 runs (8 atoms): 12 s (48 k-points) and 19 s (180 k-points) on 4 vCPUs (AMD EPYC).", "Our DFT code, r²SCAN single point with band energies, 2 runs (8 atoms, 48 k-points): 9 s (bands at 4 k-points) and 21 s (bands at 76 k-points) on 4 vCPUs (AMD EPYC).", "Our DFT code, HSE06 single point with band energies (8 atoms, 48 k-points, bands at 2 k-points): 57 s on 16 vCPUs (AMD EPYC).", "Our DFT code, r²SCAN single point with band energies (8 atoms, 5×5×5 k-mesh, bands at 4 k-points): 12 s on 4 vCPUs (AMD EPYC).", "Our DFT code, r²SCAN DFPT Γ-point phonons, permittivity and Born charges with their ground state (8 atoms, 72 k-points, 6×6×6 k-mesh for the density and further k-points of its own for the field's response): 56 s on 16 vCPUs (AMD EPYC).", "pydefect, finite-size charge corrections, 11 runs: 2 to 3 s each on 4 vCPUs (Intel Xeon), summing to 26 s.", "Its runs, timed or not, include those on the perfect crystal, and any on an element, but not those behind its hull of competing phases."]}}